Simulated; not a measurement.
{"formula": "Y2NiSn6", "space_group": "Cmmm", "property": "orbital make-up of the electronic states", "method": {"name": "r²SCAN, with Löwdin's projections of the states", "program": "our DFT code", "known_error": "In our tests on 61 crystals, our DFT code and VASP agreed within 0.05 eV on a centre and 1 point on a share nine times in ten, but another choice of orbitals often changes a share by 10 to 60% of itself, and typically moves a centre by 0.1 eV, or by 0.3 for an early metal's d and 0.7 for a metal's p."}, "notes": ["Our DFT code projects the states on free atoms' orbitals, made orthogonal by Löwdin's method, and our own script averages over energy, so counts and shares are approximate.", "A shell's centre is the mean energy of the middle 80% of its filled states, over all its element's atoms, and its marks are the means around their 10% and 90% points. Its count includes its share of the bonds, so a formally empty shell has one too.", "Energies are from the Fermi level, and states are counted down to −12 eV, or −17 for Y 4d, Sn 5s and Sn 5p. A shell may have gaps between its marks, so its centre is a mean and needn't be a level. Weight in a distant band can pull a mark far out, and the centre too.", "Densities of states are of both spins, and are converged to about 5%, except beside narrow peaks and in dips. Those at the Fermi level are averaged over about 0.1 eV, so beside a steep edge they take in its tail.", "The rest of the states lies in shells that aren't named, such as most elements' outer s, or in no orbital, as between the atoms. Most metals' empty p shells aren't projected on, so their neighbours' counts and shares take in part of that weight.", "The d shell of Y is wide enough to take in part of the neighbours' states, so its weight in the filled states and at the Fermi level can be too high.", "These states are calculated without spin–orbit coupling, which would split Sn 5p."], "values": {"filled_shells": {"Y 4d": {"electrons_per_atom": 2.2, "centre_eV": -2.21, "lower_mark_eV": -7.0, "upper_mark_eV": -0.4}, "Ni 3d": {"electrons_per_atom": 8.9, "centre_eV": -2.09, "lower_mark_eV": -3.3, "upper_mark_eV": -1.2}, "Sn 5s": {"electrons_per_atom": 1.4, "centre_eV": -7.42, "lower_mark_eV": -9.9, "upper_mark_eV": -3.1}, "Sn 5p": {"electrons_per_atom": 2.7, "centre_eV": -3.03, "lower_mark_eV": -7.5, "upper_mark_eV": -0.8}}, "states_at_the_fermi_level_per_eV_per_atom": 0.32, "mean_states_per_eV_per_atom_in_ranges_from_the_fermi_level": {"−1.5 to 0 eV": 0.56, "−0.3 to 0 eV": 0.36, "0 to 0.3 eV": 0.33, "0 to 1.5 eV": 0.38}, "shares_at_the_fermi_level_percent": {"Sn 5p": 48, "Y 4d": 33, "Ni 3d": 9, "Sn 5s": 6, "the rest": 4}, "states_at_the_fermi_level_per_eV_per_atom_of_its_element": {"Y 4d": 0.48, "Ni 3d": 0.27, "Sn 5s": 0.029, "Sn 5p": 0.23}}, "structure": {"cell": {"a": 4.33, "b": 22.901, "c": 4.396}, "sites": [["Y", "4i", 0, 0.1752, 0], ["Ni", "2c", 0.5, 0, 0.5], ["Sn", "4i", 0, 0.4323, 0], ["Sn", "4j", 0, 0.0684, 0.5], ["Sn", "4j", 0, 0.2932, 0.5]], "relaxed_in": "r²SCAN", "starting_structure": "a calculated one, made by putting other elements into a structure from the Materials Project or the Crystallography Open Database and relaxing it with the learned potential PET-OMat"}, "ground_state": {"method": "r²SCAN", "program": "our DFT code", "energy_above_hull_meV_per_atom": 0, "magnetic_order": "none"}, "notes_on_the_results": {"notes": ["Within 1.5 eV of the Fermi level the density of states, per eV and atom and averaged over about 0.1 eV, is highest (0.97) at the lower end of that range. Within 1.5 eV of the Fermi level it is lowest (0.27) at +0.70 eV."]}, "run_times": {"this_property": ["Our DFT code, r²SCAN single point with density of states (9 atoms, 8×8×8 k-mesh, 3,840-point k-mesh for the density of states): 53 s on 16 vCPUs (AMD EPYC)."]}}